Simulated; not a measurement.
{"formula": "Rb3AgNp2O9", "space_group": "P-3m1", "property": "Mössbauer parameters", "of": {"nucleus": "237Np"}, "method": {"name": "r²SCAN", "program": "dft", "known_error": "In our tests its isomer shifts missed 6 measured ones by 6 mm/s on average, of a range of 92."}, "notes": ["The parameters are for atoms at rest. They are calculated with harder PAW data than usual. Velocities are for the γ ray of 59.54 keV. The coupling is eQVzz, for the ground level's tabulated quadrupole moment Q of +3886 mb (Stone, IAEA, INDC(NDS)-0833, 2021).", "The isomer shift is against NpAl₂, from the density at the nucleus by a straight line that is fitted to the measured shifts of 6 sites. So few sites, of which only one is in a metal, make the known error itself unsure. The one of Np(VI) was missed by 16 mm/s when it was left out of the fit. We haven't compared this nucleus's calculated couplings with measured ones.", "Spin–orbit coupling is left out, which can move the gradients at and beside Np. In our tests it moved some heavy elements' by next to nothing, and Bi's in Bi₂Se₃ by over half.", "The remaining notes are on the crystal's structure and ground state.", "The ground state's two gaps alone don't show whether spin–orbit coupling has inverted the bands.", "Where empty 5f levels set the gap, that in r²SCAN can be far narrower than a hybrid functional's, and we haven't tested it against measurement.", "With spin–orbit coupling a gap in r²SCAN is usually too narrow, unless the bands are inverted, so it needn't be nearer the real one than the gap without."], "values": {"sites": {"Np": {"isomer_shift_mm_per_s": -74, "quadrupole_coupling_mm_per_s": null}}}, "structure": {"cell": {"a": 6.1, "c": 7.552}, "sites": [["Rb", "1a", 0, 0, 0], ["Rb", "2d", "1/3", "2/3", 0.3511], ["Ag", "1b", 0, 0, 0.5], ["Np", "2d", "1/3", "2/3", 0.84], ["O", "3e", 0.5, 0, 0], ["O", "6i", 0.183, 0.817, 0.6941]], "relaxed_in": "r²SCAN", "starting_structure": "a calculated one from the Alexandria database"}, "ground_state": {"method": "r²SCAN", "program": "dft", "energy_above_hull_meV_per_atom": 77, "magnetic_order": "none"}, "notes_on_the_results": {"notes": ["At Np the calculation gives a quadrupole coupling eQVzz of +34.67 mm/s, from Vzz = +17.7 along c and η = 0, with Vzz in 10²¹ V/m².", "No quadrupole coupling is given as a value, since the f shell may be partly filled, and this calculation can't be relied on for which of its orbitals are filled."]}, "run_times": {"this_property": ["r²SCAN single point with electric field gradients (15 atoms, 144 k-points, 800 eV cutoff): 1.9 min on 4 vCPUs (Intel Xeon)."]}}